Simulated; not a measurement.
{"material": "amorphous SiO₂/largely crystalline HfO₂ with an oxide layer of 75% Sc and 25% Nb", "family": "dipole layers between amorphous silica and largely crystalline hafnia", "design": {"dopant": "Sc", "codopant": "Nb", "share": 25}, "added_cations_1e14_per_cm2": {"Nb": 1.81, "Sc": 5.44}, "method": "Learned potentials made this structure. NEP89 quenched the two films, and PET-MAD relaxed them, and then, with every mass set to 25 u, melted the middle of the stack at 5000 K, held it at 3200 K for 4.5 ps, cooled it to 1400 K in 9 ps and then to 100 K, and relaxed it. r²SCAN at 500 eV (PAW, Γ point, dipole correction) then relaxed it for up to 12 steps, towards 0.12 eV/Å. Atoms tagged 0 stayed where the potentials put them, and those tagged 2 moved as one body. The undoped stacks' and crystalline oxides' values were calculated beforehand in the DFT code, with the same PAW files. A threshold shift is the vacuum step of a blank, which is the same stack with a layer of HfO₂, less this stack's.", "check_against_measurements": "This method missed its check: for six elements, differences between mean shifts were 0.32 V off, where 0.25 was allowed and predicting no change gives 0.44. That supports a large change's direction, and not its size. The other quantities are unchecked. No measured shift was compared for Nb. Measured with Sc alone, in other stacks: −0.05 V for a whole film of its oxide, with fixed charge taken out (Adachi et al., ECS Transactions 11(4), 157, 2007).", "limits": "There is no silicon channel, gate metal or fixed charge, and the layer was put at the interface by hand. The potentials have no explicit long-range electrostatics. PET-MAD's energies favour large dipoles more than r²SCAN's do, so it probably exaggerates differences between layers. The slab's free faces can set its gap. The melt's height is fixed by an assumed volume for each oxide, which the added thickness mostly repeats.", "note": "This is one small glass. Its step scatters from glass to glass by 0.6 to 1.2 V, depending on the layer, so only the mean of many is a prediction. A state's shares are as the DFT code divides it among the atoms, and another division would give other shares.", "zero_of_the_shifts": "The blank only adds HfO₂ to HfO₂, which should shift nothing, yet its vacuum step lies 0.26 ± 0.05 V from that of the stack with no layer, for an unknown cause. So the zero of these shifts is unsure by about that much, and those from the blank were mostly more negative than the measured ones. This layer's mean shift is negative from the blank and positive from the stack with no layer, so the calculation doesn't show which way it moves a threshold.", "threshold_shift_of_all_cells_V": {"mean": -0.209, "standard_error": 0.058, "cells": 128, "mean_from_the_stack_with_no_layer": 0.055}, "r2SCAN": {"vacuum_step_hafnia_less_silica_eV": -1.028, "slab_gap_eV": 3.737, "highest_filled_state_shares": {"Si": 0.0, "O": 0.95, "Hf": 0.05, "Sc": 0.0, "Nb": 0.0}, "lowest_empty_state_shares": {"Si": 0.01, "O": 0.31, "Hf": 0.02, "Sc": 0.03, "Nb": 0.63}, "threshold_shift_V": 0.067, "largest_force_left_eV_per_angstrom": 0.494, "dopants": {"Nb": {"effective_coordination_number": 4.78, "oxygen_bond_angstrom": 1.931, "share_of_its_oxygens_on_Si": 0.4, "share_of_its_oxygens_on_Hf": 0.4}, "Sc": {"effective_coordination_number": 5.07, "oxygen_bond_angstrom": 2.081, "share_of_its_oxygens_on_Si": 0.46, "share_of_its_oxygens_on_Hf": 0.62}}, "Si_O_Si_bridges": 38, "oxygens_on_one_Si": 20, "O_O_bonds": 0}, "structure_from_the_learned_potentials": {"cell_angstrom": [10.5, 10.5, 29.0], "elements": "Si O Si O O Si Si O Si O O O O Si O Si O O O O Si O Si O O Si Si Si O O O O Si O O Si O O O Si O O O Si O Si O O O O O O O Si Si O O O O O O O Si Si Si O Si O O Si O O Hf Hf Hf Hf Hf O O O Hf Hf O Hf Hf O O O O O O Hf O O O O O O Hf Hf O Hf O O O O O O Hf O O O Hf O Hf O Hf Hf O O O O O Hf O Hf O O O O O Hf Hf O Hf Hf O O O O O O O O O O O Sc Sc O O O O O O Sc O O Nb O Sc O Sc Sc Nb O", "tags": "1111001010010000000001011110000101010010101000101011001100011111111100112221222221112211211212121111121211121212221211212212121212211221211121221111111111111111111111", "positions_angstrom": [[7.117, 4.77, 9.096], [3.334, 1.764, 12.141], [6.445, 5.736, 16.225], [8.591, 6.484, 12.129], [0.617, 8.298, 5.74], [5.634, 7.336, 8.42], [2.872, 6.063, 11.665], [6.863, 6.361, 8.87], [8.862, 9.306, 10.723], [8.092, 10.269, 7.816], [0.619, 5.64, 5.875], [4.938, 7.967, 9.698], [3.835, 1.949, 5.249], [0.667, 4.243, 6.705], [4.625, 6.351, 7.594], [8.202, 0.136, 6.221], [4.425, 3.103, 7.491], [7.179, 9.641, 5.409], [0.771, 4.534, 8.304], [8.822, 2.155, 8.45], [4.677, 1.736, 8.329], [6.029, 3.993, 9.956], [8.435, 2.931, 7.083], [2.336, 8.725, 9.582], [5.84, 2.081, 15.519], [0.818, 2.935, 16.37], [3.205, 0.964, 10.78], [1.352, 7.004, 6.335], [7.817, 1.752, 6.098], [5.42, 7.312, 5.248], [9.778, 3.491, 6.383], [10.394, 9.574, 10.338], [3.579, 0.453, 5.892], [7.362, 9.224, 17.876], [2.006, 3.444, 6.273], [3.681, 8.585, 10.472], [9.753, 10.49, 5.741], [1.272, 7.04, 7.969], [3.369, 7.619, 11.706], [5.799, 8.831, 5.814], [4.084, 10.102, 10.857], [2.869, 7.014, 5.787], [8.517, 6.22, 17.826], [7.788, 0.97, 8.864], [6.238, 1.427, 8.653], [0.658, 9.84, 6.237], [8.491, 4.994, 9.946], [2.009, 0.063, 5.683], [0.004, 6.45, 10.183], [0.725, 9.852, 7.846], [8.025, 0.256, 10.348], [8.415, 7.932, 10.026], [3.978, 0.544, 7.47], [3.627, 3.347, 6.095], [8.934, 6.434, 10.567], [1.799, 0.709, 10.014], [5.976, 8.555, 7.407], [4.214, 4.76, 5.496], [7.401, 4.099, 7.606], [8.541, 9.265, 12.313], [3.131, 6.029, 18.468], [4.009, 2.014, 9.784], [7.115, 2.665, 16.346], [1.108, 5.916, 9.146], [5.464, 9.053, 14.123], [1.701, 6.099, 12.841], [1.172, 9.83, 9.399], [1.42, 8.673, 14.54], [4.566, 9.791, 5.331], [4.319, 6.324, 5.991], [6.951, 4.66, 20.087], [2.38, 5.712, 10.128], [6.928, 4.415, 22.22], [9.515, 2.662, 23.319], [4.265, 9.664, 23.312], [8.662, 6.098, 19.773], [9.517, 9.662, 23.316], [8.368, 0.916, 23.744], [5.519, 6.163, 21.736], [2.797, 6.164, 21.931], [1.681, 4.415, 22.223], [4.584, 1.611, 17.112], [1.605, 4.128, 20.155], [0.086, 2.742, 19.616], [9.514, 6.161, 23.318], [5.559, 4.418, 23.695], [4.504, 8.273, 19.601], [7.579, 6.756, 15.609], [0.308, 7.917, 23.685], [0.726, 1.458, 15.743], [5.239, 5.483, 15.209], [1.681, 7.915, 22.215], [9.904, 3.634, 16.64], [8.367, 4.415, 23.747], [3.483, 0.789, 15.683], [0.308, 4.41, 23.693], [6.377, 10.409, 13.992], [4.056, 2.253, 19.004], [6.176, 9.55, 19.375], [2.972, 4.042, 18.763], [3.985, 3.293, 14.014], [6.93, 7.91, 22.217], [2.751, 6.407, 15.384], [2.794, 2.667, 21.935], [9.105, 1.146, 13.678], [6.427, 2.562, 17.828], [8.962, 8.96, 15.202], [0.27, 2.657, 21.737], [5.865, 2.882, 19.726], [8.049, 6.161, 21.925], [2.546, 8.969, 17.45], [5.515, 2.673, 21.736], [6.931, 0.915, 22.217], [2.794, 9.666, 21.924], [10.437, 9.858, 19.561], [5.557, 0.916, 23.684], [8.882, 8.219, 17.206], [9.558, 0.448, 15.416], [8.368, 7.908, 23.744], [9.526, 4.351, 19.61], [8.044, 2.667, 21.93], [3.118, 7.919, 23.742], [6.279, 7.876, 13.406], [4.265, 2.666, 23.321], [9.494, 1.085, 19.646], [1.679, 0.915, 22.217], [6.912, 7.586, 20.08], [3.118, 0.913, 23.743], [0.309, 6.859, 16.636], [0.267, 9.666, 21.731], [5.559, 7.915, 23.688], [8.22, 7.634, 13.691], [3.124, 9.344, 15.542], [3.117, 4.418, 23.752], [4.266, 6.165, 23.321], [5.171, 6.352, 19.531], [5.517, 9.661, 21.728], [4.761, 10.429, 18.222], [6.588, 0.944, 20.12], [5.884, 6.029, 17.702], [0.274, 6.16, 21.738], [1.607, 0.622, 19.967], [0.308, 0.91, 23.691], [8.041, 9.662, 21.935], [8.288, 1.601, 16.316], [7.361, 4.282, 16.101], [10.185, 9.737, 17.526], [3.061, 9.706, 19.335], [4.665, 1.319, 13.754], [4.02, 5.028, 12.01], [1.406, 2.807, 17.927], [4.496, 4.471, 19.97], [4.971, 8.625, 15.623], [9.835, 6.281, 14.365], [6.07, 2.066, 12.419], [7.576, 0.73, 12.625], [9.563, 7.934, 19.352], [1.664, 4.011, 15.49], [1.155, 6.853, 14.52], [1.625, 8.349, 19.873], [4.864, 3.36, 11.417], [4.032, 9.708, 13.625], [1.675, 7.313, 18.101], [9.326, 5.387, 16.167], [3.574, 4.526, 15.214], [3.882, 3.616, 16.854]]}, "structure_after_r2SCAN": {"cell_angstrom": [10.5, 10.5, 29.0], "elements": "Si O Si O O Si Si O Si O O O O Si O Si O O O O Si O Si O O Si Si Si O O O O Si O O Si O O O Si O O O Si O Si O O O O O O O Si Si O O O O O O O Si Si Si O Si O O Si O O Hf Hf Hf Hf Hf O O O Hf Hf O Hf Hf O O O O O O Hf O O O O O O Hf Hf O Hf O O O O O O Hf O O O Hf O Hf O Hf Hf O O O O O Hf O Hf O O O O O Hf Hf O Hf Hf O O O O O O O O O O O Sc Sc O O O O O O Sc O O Nb O Sc O Sc Sc Nb O", "tags": "1111001010010000000001011110000101010010101000101011001100011111111100112221222221112211211212121111121211121212221211212212121212211221211121221111111111111111111111", "positions_angstrom": [[7.066, 4.763, 9.109], [3.323, 1.782, 12.126], [6.574, 5.794, 15.978], [8.583, 6.462, 12.081], [0.617, 8.298, 5.74], [5.634, 7.336, 8.42], [2.7, 6.198, 11.725], [6.863, 6.361, 8.87], [8.895, 9.284, 10.667], [8.092, 10.269, 7.816], [0.619, 5.64, 5.875], [4.983, 8.011, 9.691], [3.835, 1.949, 5.249], [0.667, 4.243, 6.705], [4.625, 6.351, 7.594], [8.202, 0.136, 6.221], [4.425, 3.103, 7.491], [7.179, 9.641, 5.409], [0.771, 4.534, 8.304], [8.822, 2.155, 8.45], [4.677, 1.736, 8.329], [5.918, 4.105, 10.01], [8.435, 2.931, 7.083], [2.366, 8.719, 9.589], [6.087, 2.104, 15.32], [1.088, 3.154, 16.209], [3.211, 0.991, 10.758], [1.352, 7.004, 6.335], [7.817, 1.752, 6.098], [5.42, 7.312, 5.248], [9.778, 3.491, 6.383], [10.429, 9.551, 10.315], [3.579, 0.453, 5.892], [7.589, 9.5, 17.66], [2.006, 3.444, 6.273], [3.727, 8.615, 10.466], [9.753, 10.49, 5.741], [1.272, 7.04, 7.969], [3.492, 7.623, 11.693], [5.799, 8.831, 5.814], [4.109, 10.141, 10.829], [2.869, 7.014, 5.787], [8.711, 6.469, 17.662], [7.788, 0.97, 8.864], [6.238, 1.427, 8.653], [0.658, 9.84, 6.237], [8.457, 4.95, 9.94], [2.009, 0.063, 5.683], [-0.019, 6.42, 10.134], [0.725, 9.852, 7.846], [8.06, 0.24, 10.315], [8.429, 7.919, 9.973], [3.978, 0.544, 7.47], [3.627, 3.347, 6.095], [8.917, 6.404, 10.525], [1.816, 0.709, 9.987], [5.976, 8.555, 7.407], [4.214, 4.76, 5.496], [7.401, 4.099, 7.606], [8.6, 9.278, 12.25], [3.346, 6.358, 18.222], [4.012, 2.041, 9.777], [7.34, 2.762, 16.113], [1.12, 5.908, 9.143], [5.552, 9.032, 14.035], [1.403, 6.531, 12.654], [1.203, 9.822, 9.385], [1.448, 9.012, 14.562], [4.566, 9.791, 5.331], [4.319, 6.324, 5.991], [7.184, 4.996, 19.835], [2.384, 5.728, 10.168], [7.187, 4.732, 21.962], [9.775, 2.979, 23.061], [4.524, 9.982, 23.054], [8.963, 6.439, 19.602], [9.777, 9.979, 23.058], [8.628, 1.233, 23.486], [5.778, 6.48, 21.478], [3.056, 6.481, 21.673], [1.941, 4.732, 21.965], [4.735, 1.906, 16.876], [1.869, 4.428, 19.829], [0.345, 3.12, 19.255], [9.774, 6.478, 23.06], [5.818, 4.735, 23.437], [4.811, 8.528, 19.383], [7.684, 6.868, 15.469], [0.568, 8.234, 23.427], [0.901, 1.742, 15.484], [5.384, 5.581, 14.925], [1.941, 8.232, 21.957], [10.257, 3.847, 16.852], [8.626, 4.732, 23.489], [3.664, 0.889, 15.529], [0.567, 4.728, 23.435], [6.46, 10.392, 13.844], [4.343, 2.597, 18.76], [6.403, 9.876, 19.142], [3.273, 4.366, 18.443], [4.327, 3.244, 13.847], [7.19, 8.227, 21.959], [2.898, 6.65, 14.949], [3.054, 2.984, 21.677], [9.236, 1.203, 13.492], [6.651, 2.759, 17.584], [9.117, 9.078, 15.03], [0.529, 2.974, 21.479], [6.127, 3.197, 19.469], [8.308, 6.478, 21.667], [2.63, 9.156, 17.389], [5.775, 2.99, 21.478], [7.191, 1.232, 21.959], [3.054, 9.983, 21.666], [10.731, 10.222, 19.292], [5.817, 1.234, 23.426], [9.077, 8.457, 17.006], [9.832, 0.574, 15.226], [8.628, 8.225, 23.486], [9.765, 4.68, 19.523], [8.303, 2.984, 21.672], [3.377, 8.236, 23.484], [6.335, 7.859, 13.295], [4.524, 2.984, 23.063], [9.797, 1.419, 19.39], [1.938, 1.232, 21.959], [7.231, 7.889, 19.831], [3.377, 1.23, 23.485], [0.527, 7.027, 16.488], [0.526, 9.983, 21.473], [5.818, 8.232, 23.43], [8.295, 7.677, 13.603], [3.266, 9.453, 15.494], [3.377, 4.735, 23.494], [4.526, 6.482, 23.063], [5.472, 6.602, 19.296], [5.777, 9.978, 21.47], [4.939, 10.724, 18.045], [6.854, 1.255, 19.872], [6.048, 6.042, 17.464], [0.533, 6.477, 21.48], [1.89, 0.867, 19.692], [0.568, 1.227, 23.433], [8.3, 9.979, 21.677], [8.6, 1.813, 16.095], [7.575, 4.387, 15.828], [10.341, 10.048, 17.249], [3.328, 9.91, 19.181], [4.783, 1.241, 13.639], [3.602, 5.05, 12.443], [1.846, 2.939, 17.664], [4.726, 4.782, 19.742], [5.11, 8.693, 15.569], [9.91, 6.398, 14.318], [6.093, 2.04, 12.22], [7.673, 0.767, 12.518], [9.991, 8.172, 19.037], [1.805, 4.237, 15.214], [1.181, 7.171, 14.477], [1.921, 8.57, 19.809], [4.799, 3.402, 11.549], [4.112, 9.675, 13.541], [1.765, 7.506, 18.111], [9.492, 5.517, 16.103], [3.699, 4.7, 14.697], [4.044, 3.877, 16.468]]}, "run_times": ["melt and quench of 2 cells with the learned potential PET-MAD, 64 runs (166 atoms): 2,977 to 4,756 s each on 4 vCPUs (AMD EPYC, Intel Xeon).", "r²SCAN relaxation, 128 runs (166 atoms): 106 to 1,069 s each on 16 vCPUs (AMD EPYC, Intel Xeon).", "HSE06 single point, 4 runs (166 atoms): 467 to 502 s each on 16 vCPUs (AMD EPYC)."]}